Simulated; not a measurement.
{"series": "recombinative desorption, as the crystal changes (reaction: SiH₃* + H* → SiH₄(g); face: (000-1); cover of the other sites: H; at two neighbouring top atoms (N–SiH₃ and N–H), with one top atom in four uncovered)", "what_changes": "the crystal", "about": "These values are gathered from the members' own records, and the series may have further members that aren't given here. A pair of members is compared in the methods that have both. The methods disagree on it if two put it in opposite orders, each by more than any stated margin, and it's otherwise too close to tell if one is within that margin. Signs are counted likewise. A percentage is null where the mean size is within the margin. Agreement between methods doesn't show that they're right.", "quantities": [{"quantity": "the reaction energy, in eV", "methods_and_checks": ["Plane-wave PAW DFT on slabs in the DFT code, with no zero-point terms. A learned potential proposed the structures, r²SCAN+rVV10 converged them, and any other method is a single point on those. This sort of step missed our check against measurements. Against 6 measured barriers to the desorption of H₂ from Si, Ge and diamond, and of HCl and HBr from Ge, with zero-point terms added and the lowest of our mechanisms for each, r²SCAN+rVV10 was off by 0.33 eV on average (15% of their mean size), and too high in 4. On the same structures the error was 0.34 eV (15%) in HSE06-D3(BJ), 0.43 eV (19%) in rev-vdW-DF2, 0.49 eV (21%) in RPBE. Of 8 differences over 0.3 eV between those cases, r²SCAN+rVV10 had the right sign in 8, and was off by 0.63 eV (39%) on average. Most of the references rest on desorption peaks with an assumed prefactor, and are uncertain by about 15%. The largest misses, on diamond, are each for one mechanism. RPBE has no dispersion term, so can put a state that dispersion binds, as it does a large adsorbed molecule, far too high. The methods' agreement is therefore also counted without it."], "members": [{"member": "GaN", "r²SCAN+rVV10": 5.23, "HSE06-D3(BJ)": 5.66, "rev-vdW-DF2": 5.19, "RPBE": 4.46}, {"member": "InN", "r²SCAN+rVV10": 5.24, "HSE06-D3(BJ)": 5.59, "rev-vdW-DF2": 5.16, "RPBE": 4.51}], "agreement": {"margin": 0.03, "all methods but RPBE": {"on_each_member's_sign": {"agree": 2, "disagree": 0}, "on_each_pair's_order": {"agree": 0, "disagree": 0, "too_close_to_tell": 1}}, "all methods": {"on_each_member's_sign": {"agree": 2, "disagree": 0}, "on_each_pair's_order": {"agree": 0, "disagree": 1}}, "HSE06-D3(BJ) against r²SCAN+rVV10": {"on_each_member's_sign": {"agree": 2, "disagree": 0}, "on_each_pair's_order": {"agree": 0, "disagree": 0, "too_close_to_tell": 1}, "mean_difference": 0.39, "mean_absolute_difference_as_percent_of_the_mean_size": 7.4, "mean_absolute_difference_in_changes_between_members_as_percent_of_their_mean_size": null}, "rev-vdW-DF2 against r²SCAN+rVV10": {"on_each_member's_sign": {"agree": 2, "disagree": 0}, "on_each_pair's_order": {"agree": 0, "disagree": 0, "too_close_to_tell": 1}, "mean_difference": -0.06, "mean_absolute_difference_as_percent_of_the_mean_size": 1.1, "mean_absolute_difference_in_changes_between_members_as_percent_of_their_mean_size": null}, "RPBE against r²SCAN+rVV10": {"on_each_member's_sign": {"agree": 2, "disagree": 0}, "on_each_pair's_order": {"agree": 0, "disagree": 0, "too_close_to_tell": 1}, "mean_difference": -0.75, "mean_absolute_difference_as_percent_of_the_mean_size": 14.3, "mean_absolute_difference_in_changes_between_members_as_percent_of_their_mean_size": null}}}]}